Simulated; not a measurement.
{"formula": "ZrO2", "space_group": "P2_1/c", "property": "lattice thermal conductivity", "of": {"temperature_K": 300}, "method": {"name": "the phonons' Boltzmann equation with three-phonon, four-phonon and isotope scattering, and wave-like tunnelling between branches, on forces from r²SCAN", "program": "The DFT code, phono3py 4.13 and FourPhonon 1.3, with our own scripts for the force constants", "known_error": "In our test of r²SCAN near 300 K on 44 crystals that are bonded in three dimensions, it lay typically 13% above single crystals' measured values and 50% above polycrystals', and one in ten was off by a factor of 2."}, "notes": ["The conductivity is a mean over directions, for the perfect lattice as it is at 0 K, whether or not that survives to this temperature.", "The force constants were fitted to the forces in 118 randomly displaced supercells, with Born charges found by perturbation theory with r²SCAN.", "The strongest bonds set the cubic forces' share, which says little of a loosely held atom.", "The carriers' medians are weighted by the heat that each mode carries, and that of the free path needn't be the product of the other two. These medians follow whichever modes still carry the heat, so more scattering can raise them.", "Branches are counted from the lowest at each wavevector.", "The phonons' mesh has 729 wavevectors, and a listed mode's share of the heat is that of all its equivalent wavevectors together. The modes nearest Γ also stand for the longer waves that the mesh misses, so their shares, and those of the lowest frequencies, depend on the mesh.", "Tunnelling between branches is in the conductivity, and is left out of the shares of the heat and of the medians. Tunnelling isn't calculated again for any figure in grains, with one isotope or without four-phonon scattering.", "The grains' walls are taken to scatter every phonon.", "Wavevectors q are in the reciprocal axes of the conventional cell.", "The remaining notes are on the crystal's structure and ground state.", "The gap in r²SCAN is typically 20 to 30% too narrow, by our tests."], "values": {"conductivity_W_per_m_K": 10, "conductivity_by_axis_W_per_m_K": {"a": 9.8, "b": 12, "c": 9.0}, "principal_conductivities_W_per_m_K": [8.7, 10, 12], "isotopically_pure_conductivity_W_per_m_K": 10, "conductivity_in_100_nm_grains_W_per_m_K": 7.6, "lattice_thermal_diffusivity_mm2_per_s": 3.9, "isochoric_heat_capacity_MJ_per_m3_K": 2.65, "heat_carriers": {"median_free_path_nm": 25, "median_speed_km_per_s": 3.6, "median_lifetime_ps": 6.3, "percent_of_heat_capacity_that_carries_half_the_heat": 2.1}, "frequency_below_which_heat_is_carried_cm-1": {"50%": 99, "90%": 282}, "percent_of_heat_by_frequency_cm-1": {"0 to 50": 17, "50 to 100": 33, "100 to 150": 21, "150 to 200": 9, "200 to 250": 7, "250 to 300": 4, "300 to 350": 2, "350 to 400": 2, "400 to 450": 2, "over 450": 4}, "percent_of_heat_by_branch": {"1": 26, "2": 28, "3": 14, "4": 5, "5": 2, "6": 2, "7 to 36": 23}, "modes_that_carry_the_most_heat": [{"branch": 3, "at": "q = (0, 1/9, 0)", "equivalent_wavevectors": 2, "frequency_cm-1": 58, "speed_km_per_s": 8.0, "lifetime_ps": 19, "percent_of_heat": 1.8}, {"branch": 3, "at": "q = (1/9, 1/9, 0)", "equivalent_wavevectors": 4, "frequency_cm-1": 83, "speed_km_per_s": 7.8, "lifetime_ps": 9.6, "percent_of_heat": 1.5}, {"branch": 3, "at": "q = (1/9, 0, 0)", "equivalent_wavevectors": 2, "frequency_cm-1": 56, "speed_km_per_s": 7.5, "lifetime_ps": 16, "percent_of_heat": 1.4}, {"branch": 1, "at": "q = (1/9, 1/9, 0)", "equivalent_wavevectors": 4, "frequency_cm-1": 34, "speed_km_per_s": 4.1, "lifetime_ps": 33, "percent_of_heat": 1.4}, {"branch": 2, "at": "q = (1/9, 1/9, 0)", "equivalent_wavevectors": 4, "frequency_cm-1": 44, "speed_km_per_s": 4.2, "lifetime_ps": 29, "percent_of_heat": 1.4}, {"branch": 2, "at": "q = (0, 0, 1/9)", "equivalent_wavevectors": 2, "frequency_cm-1": 26, "speed_km_per_s": 4.0, "lifetime_ps": 56, "percent_of_heat": 1.4}, {"branch": 2, "at": "q = (0, 1/9, 0)", "equivalent_wavevectors": 2, "frequency_cm-1": 33, "speed_km_per_s": 4.7, "lifetime_ps": 40, "percent_of_heat": 1.3}, {"branch": 2, "at": "q = (0, 1/9, 1/9)", "equivalent_wavevectors": 4, "frequency_cm-1": 43, "speed_km_per_s": 4.4, "lifetime_ps": 26, "percent_of_heat": 1.3}], "heat_capacity_weighted_anharmonic_linewidth_percent_of_frequency": 1.6, "cubic_forces_at_classical_thermal_displacements_percent_of_harmonic": 12, "four_phonon_percent_of_heat_carrying_phonons_scattering": 5, "tunnelling_percent_of_conductivity": 4}, "measured": ["Measured: thermal conductivity 7.1 W/(m K) (monoclinic, ceramic, 298 K).", "Measured: thermal conductivity 7.1 W/(m K) (monoclinic, ceramic, 298 K, undoped)."], "structure": {"cell": {"a": 5.154, "b": 5.226, "c": 5.332, "beta": 99.41}, "sites": [["Zr", "4e", 0.2239, 0.0422, 0.2903], ["O", "4e", 0.0503, 0.7428, 0.5224], ["O", "4e", 0.4313, 0.1673, 0.6551]], "relaxed_in": "r²SCAN", "starting_structure": "a measured one from the Crystallography Open Database"}, "ground_state": {"method": "r²SCAN", "program": "dft", "energy_above_hull_meV_per_atom": 0, "magnetic_order": "none"}, "notes_on_the_results": {"notes": ["The direction of the lowest principal value lies 26° from c.", "The conductivity would be 5% higher without four-phonon scattering, and unchanged in the relaxation-time approximation.", "Our own correction for the longest sound waves, which phono3py's mesh samples poorly, gives 10% of the conductivity.", "A separate calculation of its harmonic spectrum, by frozen waves, found no imaginary mode at its own wavevectors."]}, "run_times": {"this_property": ["Drawing of randomly displaced supercells: 2 s on 4 vCPUs (AMD EPYC).", "r²SCAN single point, 30 runs: from 8 s (48 atoms, 12 k-points) to 15 s (60 atoms, 12 k-points) on 16 vCPUs (AMD EPYC), summing to 5.0 min.", "r²SCAN single point, 92 runs: from 9 s (36 atoms, 2×2×2 k-mesh) to 63 s (60 atoms, 6 k-points) on 4 vCPUs (AMD EPYC), summing to 40 min.", "r²SCAN DFPT permittivity and Born charges with their ground state (12 atoms, 72 k-points, 288-point k-mesh for the field's response in a reduced basis): 59 s on 16 vCPUs (Intel Xeon).", "phono3py and FourPhonon, phonon Boltzmann transport with three-phonon scattering and randomly sampled four-phonon processes, after a fit of force constants to given forces (12 atoms, 729 three-phonon q-points): 6.3 min on 16 vCPUs (Intel Xeon).", "Together these used 5.9 vCPU-hours."]}}